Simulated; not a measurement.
{"formula": "C12H9Cl2CuN3S", "space_group": "Cc", "property": "Bader charges", "method": {"name": "r²SCAN+rVV10, with Bader's analysis of the density", "program": "our DFT code", "known_error": "In our tests on over 100 crystals, our DFT code's and VASP's mean charges of an element differed by 0.01 e in the median, and by about 0.3 e at most, in perchlorates, where our DFT code's match a calculation with all the electrons."}, "notes": ["Sites are numbered by element in the order of the structure's list, and are given only where an element's atoms differ by 0.05 e or more.", "A Bader charge is not an oxidation state: in a salt it's usually smaller, and in an alloy it also counts how the atoms share the space.", "Our own script averages the atoms' charges, and gives any maximum of the density on a bond between two like atoms of a non-metal or metalloid to those atoms.", "The remaining notes are on the crystal's structure and ground state.", "r²SCAN binds monovalent Cu in halides too weakly against divalent Cu and the metal, by 0.3 to 0.5 eV for each Cu atom in our tests against measurement. So it makes the real CuCl, CuBr and CuI unstable, and halides with less Cu too stable.", "Without a U, the gap in r²SCAN+rVV10 of a compound with moments on an open d shell can be several times too narrow.", "r²SCAN+rVV10 can choose the wrong magnetic order, or give one to a crystal that really has none."], "caution": "The crystal's structure or ground state is in some doubt; see the notes after the results.", "values": {"mean_charges_e": {"Cu": 1.02, "C": 0.2, "N": -1.33, "H": 0.14, "S": 0.6, "Cl": -0.64}, "charges_of_unlike_sites_e": {"C1": -0.01, "C2": 0.01, "C3": -0.01, "C4": -0.17, "C5": -0.03, "C6": 1.21, "C7": 0.56, "C8": 0.37, "C9": 0.51, "C10": -0.03, "C11": -0.02, "C12": 0.0, "H1": 0.12, "H2": 0.13, "H3": 0.07, "H4": 0.09, "H5": 0.11, "H6": 0.08, "H7": 0.1, "H8": 0.06, "H9": 0.49}, "mean_basin_volumes_Å3": {"Cu": 12.1, "C": 10.0, "N": 12.6, "H": 5.8, "S": 19.9, "Cl": 31.1}}, "structure": {"cell": {"a": 8.982, "b": 22.102, "c": 6.896, "beta": 116.38}, "sites": [["Cu", "4a", -0.0004, 0.0826, -0.0081], ["C", "4a", 0.0203, 0.4204, 0.7678], ["C", "4a", 0.0708, 0.3611, 0.7638], ["C", "4a", 0.1019, 0.1721, 0.5186], ["C", "4a", 0.1574, 0.1142, 0.596], ["C", "4a", 0.2159, 0.2169, 0.535], ["C", "4a", 0.2808, 0.0076, 0.183], ["C", "4a", 0.2865, 0.1694, 0.1168], ["C", "4a", 0.3262, 0.1003, 0.6781], ["C", "4a", 0.352, 0.0683, 0.1942], ["C", "4a", 0.3837, 0.2029, 0.619], ["C", "4a", 0.4394, 0.1444, 0.6876], ["C", "4a", 0.4531, 0.1844, 0.1888], ["N", "4a", 0.1191, 0.0053, 0.1059], ["N", "4a", 0.2371, 0.1128, 0.1191], ["N", "4a", 0.3821, 0.0411, 0.745], ["H", "4a", 0.0701, 0.3669, 0.2493], ["H", "4a", 0.1124, 0.4562, 0.8253], ["H", "4a", 0.1744, 0.2624, 0.479], ["H", "4a", 0.2015, 0.3516, 0.8187], ["H", "4a", 0.1889, 0.2031, 0.0536], ["H", "4a", 0.471, 0.2375, 0.6253], ["H", "4a", 0.4868, 0.2313, 0.1861], ["H", "4a", 0.4704, 0.3178, 0.951], ["H", "4a", 0.5082, 0.0354, 0.8144], ["S", "4a", 0.0169, 0.0598, 0.605], ["Cl", "4a", 0.2767, 0.4506, 0.5305], ["Cl", "4a", 0.3778, 0.3327, 0.3175]], "relaxed_in": "r²SCAN+rVV10", "starting_structure": "a measured one from the Crystallography Open Database"}, "ground_state": {"method": "r²SCAN+rVV10", "program": "our DFT code", "energy_above_hull_meV_per_atom": 274, "magnetic_order": "ferromagnetic", "kind_of_order_is_decided_in_this_method": false}, "notes_on_the_results": {"notes": ["The remaining notes are on the crystal's structure and ground state.", "The magnetic order is undecided, since the lowest states are too close to rank with confidence."]}, "run_times": {"this_property": ["Our DFT code, r²SCAN+rVV10 single point with Bader charges (56 atoms, 80 k-points, spin-polarised): 2.3 min on 16 vCPUs (AMD EPYC)."]}}